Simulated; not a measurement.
{"formula": "NaPmCr2O8", "space_group": "I-4m2", "property": "relaxed structure and formation energy", "method": {"name": "r²SCAN", "program": "our DFT code", "known_error": "On compounds of trivalent lanthanides with 4f in the core in our tests, it missed measured volumes by 1.5% and five formation enthalpies by 0.1 eV per atom on average. Its competing phases and elements may have used any of our builds. Put on one zero, their energies agreed within 0.13 meV per atom in nine of ten, but about one magnetic run in fifty ended in another state."}, "notes": ["A learned potential took the relaxation's first steps, and DFT finished it. No distortion of lower symmetry was looked for, except any that an order of spins or orbitals brings, so the crystal may be unstable against one.", "The hull is built from a list of measured and predicted phases of these elements, in the same method. Most of those were relaxed by a learned potential and then loosely by DFT, which in a few left the potential's cell as it was.", "The density takes Pm's mass number as 145.", "A label such as Cr1 counts that element's sites, in the structure's order.", "Our list of phases has no other structure of this formula, so none was compared.", "Pm is calculated as trivalent, with its 4f electrons held in the core, so their moment and levels are left out. Its PAW file is pslibrary's, regenerated with an added f projector that was set by agreement with VASP.", "Holding 4f in the core leaves false steps in formation energy from one lanthanide to the next. In our tests against measurement, and relative to La₂O₃, the sesquioxides in plain r²SCAN are bound too weakly by 0.4 eV for each Pr, 0.25 for Nd and 0.1 for Sm, and too strongly by up to 0.1 for Tb to Er and 0.2 for Tm. Gd's and Lu's, with 4f in the valence, are 0.15 and 0.2 too weak on that scale. The steps are smaller in alloys. The energy above the hull mostly cancels these steps. A frozen 4f shell overstates the lanthanides' contraction. In our r²SCAN tests against measured cells, insulators' volumes were typically 2% too large with Pr or Nd and 1 to 2% too small with Dy to Tm, against 0.5% too large with Y, La or Lu.", "Promethium has no stable isotope, so this crystal is radioactive.", "The gap in r²SCAN is usually too narrow, but the 4f levels that are left out, above all Pr's and Tb's, can really lie inside a wide gap, and make the real one narrower still."], "structure": {"cell": {"a": 7.268, "c": 6.291}, "sites": [["Na", "2a", 0, 0, 0], ["Pm", "2c", 0, 0.5, 0.25], ["Cr", "2b", 0, 0, 0.5], ["Cr", "2d", 0, 0.5, 0.75], ["O", "8i", 0.1818, 0, 0.6537], ["O", "8i", 0.3235, 0, 0.0873]], "relaxed_in": "r²SCAN", "before_relaxation": {"source": "a calculated one from the Alexandria database", "space_group": "I-4m2", "cell": {"a": 7.371, "c": 6.349}, "sites": [["Na", "2a", 0, 0, 0], ["Pm", "2c", 0, 0.5, 0.25], ["Cr", "2b", 0, 0, 0.5], ["Cr", "2d", 0, 0.5, 0.75], ["O", "8i", 0.1829, 0, 0.654], ["O", "8i", 0.324, 0, 0.0852]]}}, "values": {"formation_energy_eV_per_atom": -2.393, "energy_above_hull_meV_per_atom": 0, "band_gap_eV": 2.51, "gap_is_direct": true, "least_direct_gap_eV": 2.51, "density_g_per_cm3": 4.0, "volume_Å3_per_atom": 13.85, "magnetic_order_without_4f_moments": "none", "dimensions_of_bonding": 3, "is_polar": false, "nearest_neighbours_Å": {"Cr–O": 1.64, "Pm–O": 2.39, "Na–O": 2.41}, "neighbours": {"Na": "8 O (4 at 2.41 and 4 at 2.55 Å) [distorted NaO₈ triangular dodecahedron]", "Pm": "8 O (4 at 2.39 and 4 at 2.48 Å) [distorted PmO₈ triangular dodecahedron]", "Cr1": "4 O at 1.64 Å [CrO₄ tetrahedron]", "Cr2": "4 O at 1.64 Å [CrO₄ tetrahedron, angles 103 to 113°]", "O1": "1 Cr at 1.64 Å, 1 Pm at 2.39 Å and 1 Na at 2.55 Å", "O2": "1 Cr at 1.64 Å, 1 Na at 2.41 Å and 1 Pm at 2.48 Å"}, "shortest_distances_of_other_pairs_Å": {"Na–Cr": 3.15, "Pm–Cr": 3.15, "Na–Pm": 3.96, "Cr–Cr": 3.96}, "lowest_mixture_of_other_formulas": [{"formula": "Pm2Cr3O12", "space_group": "Fddd", "share_of_atoms": 0.708, "formation_energy_eV_per_atom": -2.466, "structure_is_by_analogy": true}, {"formula": "Na2CrO4", "space_group": "Cmcm", "share_of_atoms": 0.292, "formation_energy_eV_per_atom": -2.063, "structure_is_from": "the Materials Project"}], "energy_above_that_mixture_meV_per_atom": -44}, "notes_on_the_results": {"notes": ["Through its 8 O, Na shares edges with 4 Pm and 2 Cr, and corners with 4 Cr. Through its 8 O, Pm shares edges with 4 Na and 2 Cr, and corners with 4 Cr. Through its 4 O, Cr1 shares edges with 2 Na, and corners with 4 Pm. Through its 4 O, Cr2 shares edges with 2 Pm, and corners with 4 Na.", "The formation energy is relative to bcc Na, double hcp Pm, antiferromagnetic bcc Cr and O₂ molecules.", "No moments survive from a start with parallel spins.", "The band gap is direct, at Γ."]}, "run_times": {"relaxation_and_ground_state": ["The learned potential PET-OMat, first guess at the structure, which DFT may not use (12 atoms): 15 s on 4 vCPUs (AMD EPYC).", "Our DFT code, r²SCAN single point, 2 runs (12 atoms): 19 s (4×4×4 k-mesh, spin-polarised) and 20 s (6×6×6 k-mesh) on 4 vCPUs (Intel Xeon).", "Our DFT code, r²SCAN relaxation (12 atoms, 4×4×4 k-mesh, 6 steps): 26 s on 4 vCPUs (Intel Xeon).", "Our DFT code, r²SCAN single point with band energies, 2 runs (12 atoms, 4×4×4 k-mesh): 11 s (bands at 3 k-points) and 24 s (bands at 60 k-points) on 4 vCPUs (Intel Xeon).", "Together these used 7.7 vCPU-minutes."]}}